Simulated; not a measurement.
{"subject": "a clean grain boundary", "material": "Ti (hcp)", "boundary": "(10-14)[1-210] symmetric tilt boundary", "method": "Plane-wave PAW DFT in our DFT code, at 0 K, without vibrations or spin–orbit coupling. The cell is a periodic bicrystal of 48 atoms, with two equivalent boundaries about 13 Å apart. r²SCAN relaxed its atoms (to 0.01 eV/Å, from a shaken start in place of the program's test for saddles) and its third vector, with the other two held at r²SCAN's bulk lattice. The boundary's energy is the bicrystal's excess over the perfect crystal, on the same k-points in the plane. The work of separation is the energy to part one boundary into two faces in the same repeat, so it has no plastic work and no larger reconstruction. The faces are as the cut leaves them, and may keep part of the boundary. r²SCAN relaxed the faces on a coarser mesh, and their energy is on the bicrystal's. The values in PBEsol and RPBE are single points on r²SCAN's structures, scaled evenly to each method's own bulk volume. The bicrystal's mesh has 104 k-points, a Gaussian smearing of 0.15 eV is extrapolated to none, and the smooth cutoff's middle is 450 eV in r²SCAN, 450 eV in PBEsol and 450 eV in RPBE. The search for lower electronic states was on for these energies.", "search": "Potentials only proposed the structures. 1,682 trials, many with annealing, varied the grains' slide and the boundary's number of atoms, in repeats of up to 2 coincidence cells. Most ran on the learned potential NEP89, and the learned potential PET-MAD ranked the best. The first two searches, which were independent, ended on the same energy. r²SCAN relaxed 4 candidates, and this is the lowest that ended soundly, or the simplest within 0.003 J/m² plus 0.7% of it. The cut is the weakest that the potential found among 29 flat and wavy ones, with the two weakest compared in r²SCAN.", "lab_check": "This sort missed its lab check, of clean boundaries in metals. The median of three of our higher-energy boundaries stood for a polycrystal. The energies were measured hot, and ours are at 0 K. Works of separation are unchecked.", "our_tests": "These are of samples from all our crystals. Of 62 boundaries searched again, about three times as long and from other seeds, 4 fell by 3 to 5% in energy and no other by over 1%. In 30, grains 1.7 times as thick changed the energy by 1.3% on average (at most 6.5%), and the excess volume by 0.03 Å (10% of its mean). Relaxing 13 again, with no symmetry and the program's own tolerances and test for saddles, left 12 within 0.5%, while one grain of the other transformed. On six, VASP's r²SCAN was within 3% of our DFT code's in the work of separation, and in the energy within 4%, or 0.003 J/m² for a twin of 0.02.", "doubts": ["In our r²SCAN single points the ω phase lies about 15 meV an atom below hcp, so an ω-like core would be favoured.", "Some of these results are doubtful; see the notes after them."], "geometry": {"relation": "The upper grain is the lower one turned by 180° about the boundary's normal.", "disorientation_deg": 49, "lower_grain's_directions": {"x": "[1-210]", "y": "[20-2-1]"}, "r²SCAN_lattice_constants_A": [2.936, 2.936, 4.638], "in_series": ["symmetric tilt about [1-210], at 49° (the tilt angle, which is 0° on (0001))", "twins by 180° about the boundary's normal"]}, "boundary_energy_J_m2": {"r²SCAN": 0.785, "PBEsol": 0.736, "RPBE": 0.71}, "work_of_separation_J_m2": {"r²SCAN": 3.54, "PBEsol": 3.94, "RPBE": 3.2}, "agreement": "The methods agree on the sign of the boundary's energy, and span 10% of r²SCAN's value. The methods agree on the sign of the work of separation, and span 21% of r²SCAN's value.", "r²SCAN_plain_faces": {"about": "r²SCAN relaxed the perfect crystal's slab, 14 Å thick or more and in its smallest repeat, at the flat cut on this plane that the potential found weakest. Where the grains' planes differ, it's the mean of their two slabs. The work to those faces is the work of that cleaving less the boundary's energy.", "work_of_cleaving_the_perfect_crystal_J_m2": 4.33, "work_of_separation_to_those_faces_J_m2": 3.55}, "r²SCAN_form": {"about": "A bond joins atoms within 3.52 Å. An atom is disturbed if its nearest shells, of twelve or more atoms, lie, as a root mean square, over a tenth of the shortest bond from their places in either grain. A hole's radius is the distance from its middle to the nearest nucleus. Counts are for one boundary.", "excess_volume_A3_per_A2": 0.08, "repeat_in_coincidence_cells": 1, "repeat's_area_A2": 32.8, "the_boundary's_plane_is": "no mirror or glide plane", "disturbed_atoms_per_nm2": 30.5, "net_bonds_missing_per_nm2": 3.0, "bonds_cut_in_separation_per_nm2": 48.8, "shortest_distances_A": {"bicrystal": {"Ti–Ti": 2.53}, "bulk": {"Ti–Ti": 2.87}}, "roomiest_hole's_radius_A": {"bicrystal": 2.28, "bulk": 2.05}}, "r²SCAN_sites": {"about": "The 12 most disturbed of the boundary's unlike sites, and then the bulk's.", "columns": ["element", "height_over_the_boundary_A", "in_each_repeat", "bonds", "shortest_bond_A", "mean_bond_A", "voronoi_volume_A3", "moment_muB"], "rows": [["Ti", 0.28, 1, 11, 2.57, 2.83, 16.3, -0.06], ["Ti", -1.52, 1, 12, 2.81, 2.9, 17.1, 0.03], ["Ti", -1.3, 1, 12, 2.81, 2.95, 18.2, 0.02], ["Ti", 0.1, 1, 11, 2.7, 2.87, 17.4, 0.0], ["Ti", -0.14, 1, 13, 2.88, 3.01, 18.5, -0.07], ["Ti", -2.61, 1, 11, 2.77, 2.9, 18.1, -0.01], ["Ti", 2.44, 1, 11, 2.53, 2.8, 15.9, -0.02], ["Ti", 2.71, 1, 13, 2.76, 3.03, 18.9, 0.35], ["Ti", 1.48, 1, 12, 2.76, 2.92, 17.6, -0.07], ["Ti", 1.15, 1, 12, 2.8, 2.89, 17.1, 0.03], ["Ti", 4.84, 1, 12, 2.53, 2.93, 17.4, -0.05], ["Ti", 4.06, 1, 12, 2.76, 2.88, 16.8, 0.01], ["Ti", "bulk", null, 12, 2.87, 2.9, 17.3, 0.0]]}, "r²SCAN_other_forms": [{"repeat_in_coincidence_cells": 1, "boundary_energy_J_m2": 0.794, "excess_volume_A3_per_A2": 0.08}, {"repeat_in_coincidence_cells": 1, "boundary_energy_J_m2": 0.842, "excess_volume_A3_per_A2": 0.0}], "r²SCAN_structure": {"about": "The relaxed bicrystal, in Cartesian Å. One boundary lies at z = 12.74, and the other at about 0.", "cell": [[2.936, 0.0, 0.0], [0.0, 11.177, 0.0], [0.0, 0.0, 25.476]], "atoms": ["Ti 2.20 8.21 0.10", "Ti 0.73 1.91 0.28", "Ti 0.73 10.43 1.15", "Ti 0.73 6.28 1.48", "Ti 2.20 1.31 2.44", "Ti 0.73 3.80 2.71", "Ti 2.20 8.58 2.77", "Ti 0.73 10.76 4.06", "Ti 2.20 5.99 4.08", "Ti 2.20 2.10 4.84", "Ti 0.73 8.27 5.24", "Ti 0.73 4.31 5.85", "Ti 2.20 10.60 6.41", "Ti 2.20 6.56 6.94", "Ti 0.73 1.82 7.27", "Ti 0.73 8.83 8.11", "Ti 2.20 4.07 8.40", "Ti 2.20 0.04 9.03", "Ti 0.73 6.40 9.47", "Ti 0.73 2.42 10.12", "Ti 2.20 8.61 10.53", "Ti 2.20 4.74 11.22", "Ti 0.73 11.11 11.44", "Ti 0.73 6.82 12.60", "Ti 0.73 2.97 12.84", "Ti 2.20 9.26 13.02", "Ti 2.20 0.75 13.89", "Ti 2.20 4.90 14.22", "Ti 0.73 9.87 15.18", "Ti 2.20 7.38 15.45", "Ti 0.73 2.59 15.51", "Ti 2.20 0.42 16.80", "Ti 0.73 5.19 16.82", "Ti 0.73 9.07 17.58", "Ti 2.20 2.91 17.98", "Ti 2.20 6.87 18.59", "Ti 0.73 0.57 19.15", "Ti 0.73 4.62 19.68", "Ti 2.20 9.36 20.00", "Ti 2.20 2.35 20.84", "Ti 0.73 7.11 21.13", "Ti 0.73 11.14 21.77", "Ti 2.20 4.78 22.21", "Ti 2.20 8.76 22.86", "Ti 0.73 2.57 23.27", "Ti 0.73 6.44 23.96", "Ti 2.20 0.06 24.17", "Ti 2.20 4.35 25.34"]}, "notes_on_the_results": {"doubts": ["With all its atoms free, the cleaved cell's thin grains or its second boundary changed, and r²SCAN's work of separation was 3.15 J/m². So the half of it around that boundary was held, which can leave the work a few per cent high.", "On the final mesh the cleaved cell has a force of 0.2 eV/Å left, counting its held atoms.", "The grains are distorted even in their middles (an atom's neighbours lie up to 0.14 Å from their places), so the two boundaries interact. ", "Its other forms may differ from it only in their grains' thickness.", "In r²SCAN the bicrystal is spin-polarised.", "In r²SCAN, PBEsol and RPBE the cleaved cell is spin-polarised."]}, "run_times": ["search for the boundary's low forms, on the learned potential NEP89 (in LAMMPS) and the learned potential PET-MAD, 2 runs: 282 to 397 s each on 16 vCPUs (AMD EPYC).", "r²SCAN relaxation of the bulk, in our DFT code (2 atoms): 21 s on 16 vCPUs (AMD EPYC).", "r²SCAN relaxation of one form of the boundary, with single points of it and of the perfect crystal, in our DFT code, 4 runs (46 to 48 atoms): 161 to 339 s each on 16 vCPUs (AMD EPYC, Intel Xeon).", "r²SCAN single points of the bicrystal and the perfect crystal, in our DFT code (48 atoms): 1,112 s on 16 vCPUs (AMD EPYC).", "search for the weakest cut, on the learned potential PET-MAD, 2 runs (48 atoms): 43 to 59 s each on 16 vCPUs (AMD EPYC, Intel Xeon).", "r²SCAN relaxation and single point of the cleaved cell, in our DFT code, 4 runs (48 atoms): 6,085 to 13,732 s each on 16 vCPUs (AMD EPYC, Intel Xeon).", "PBEsol relaxation of the bulk, in our DFT code (2 atoms): 16 s on 16 vCPUs (AMD EPYC).", "PBEsol single points of the bicrystal and the perfect crystal, in our DFT code (48 atoms): 19 s on one H100.", "PBEsol single point of the cleaved cell, in our DFT code (48 atoms): 60 s on one H100.", "RPBE relaxation of the bulk, in our DFT code (2 atoms): 20 s on 16 vCPUs (AMD EPYC).", "RPBE single points of the bicrystal and the perfect crystal, in our DFT code (48 atoms): 18 s on one H100.", "RPBE single point of the cleaved cell, in our DFT code (48 atoms): 46 s on one H100.", "r²SCAN single points of the bicrystal and the perfect crystal, in our DFT code, 2 runs (46 to 48 atoms): 50 to 118 s each on one H100.", "search for the perfect crystal's weakest flat cut, on the learned potential PET-MAD (28 atoms): 29 s on 8 vCPUs (Intel Xeon).", "r²SCAN relaxation and single point of the cleaved cell, in our DFT code (28 atoms): 139 s on one H100."]}